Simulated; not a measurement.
{"series": "The ions of TiX2, in the gas", "what_changes": "the ligand X", "about": "These values are gathered from the members' own records, and the series may have further members that aren't given here. A pair of members is compared in the methods that have both. The methods disagree on it if two put it in opposite orders, each by more than any stated margin, and it's otherwise too close to tell if one is within that margin. Signs are counted likewise. A percentage is null where the mean size is within the margin. Agreement between methods doesn't show that they're right.", "quantities": [{"quantity": "the vertical ionisation energy, in eV", "methods_and_checks": ["Single points in PySCF, in a triple-zeta basis with diffuse functions (quadruple zeta for CCSD(T)), on ωB97X-D3(BJ) structures, with a shared spin–orbit shift and, unless the value is vertical, zero-point energy. A member may never have been made. The check that follows covers only the members that are marked as within it. On 24 measured vertical ionisation energies of transition metals' compounds (d⁰ and d¹⁰ halides and oxides, metallocenes and two carbonyls), ωB97M-V is off by a mean of 0.22 eV (2.3%), which passes the limit of 5% that was set beforehand, as do its trends."], "members": [{"member": "TiCp2 (X = Cp)", "ωB97M-V": 5.93, "PBE0-D3(BJ)": 5.88, "r²SCAN-D4": 5.9, "B2GP-PLYP-D3(BJ)": 5.78}, {"member": "TiH2 (X = H)", "ωB97M-V": 7.67, "PBE0-D3(BJ)": 7.71, "r²SCAN-D4": 7.73, "B2GP-PLYP-D3(BJ)": 7.75, "CCSD(T)": 7.68}, {"member": "TiMe2 (X = Me)", "ωB97M-V": 6.82, "PBE0-D3(BJ)": 6.84, "r²SCAN-D4": 6.86, "B2GP-PLYP-D3(BJ)": 6.86, "CCSD(T)": 6.88}, {"member": "TiF2 (X = F)", "note": "It's within the check.", "ωB97M-V": 8.05, "PBE0-D3(BJ)": 8.13, "r²SCAN-D4": 8.08, "B2GP-PLYP-D3(BJ)": 8.08, "CCSD(T)": 8.08}, {"member": "TiBr2 (X = Br)", "note": "It's within the check.", "ωB97M-V": 8.42, "PBE0-D3(BJ)": 8.28, "r²SCAN-D4": 8.15, "B2GP-PLYP-D3(BJ)": 8.29, "CCSD(T)": 8.35}, {"member": "TiI2 (X = I)", "note": "It's within the check.", "ωB97M-V": 8.3, "PBE0-D3(BJ)": 8.06, "r²SCAN-D4": 7.89, "B2GP-PLYP-D3(BJ)": 8.0, "CCSD(T)": 8.07}, {"member": "Ti(NH2)2 (X = NH2, amido)", "ωB97M-V": 6.45, "PBE0-D3(BJ)": 6.48, "r²SCAN-D4": 6.48, "B2GP-PLYP-D3(BJ)": 6.46, "CCSD(T)": 6.5}, {"member": "Ti(NMe2)2 (X = NMe2, dimethylamido)", "ωB97M-V": 5.8, "PBE0-D3(BJ)": 5.82, "r²SCAN-D4": 5.83, "B2GP-PLYP-D3(BJ)": 5.73, "CCSD(T)": 5.82}, {"member": "Ti(NEtMe)2 (X = NEtMe, ethylmethylamido)", "ωB97M-V": 5.72, "PBE0-D3(BJ)": 5.72, "r²SCAN-D4": 5.75, "B2GP-PLYP-D3(BJ)": 5.64}, {"member": "Ti(NEt2)2 (X = NEt2, diethylamido)", "ωB97M-V": 5.64, "PBE0-D3(BJ)": 5.63, "r²SCAN-D4": 5.67, "B2GP-PLYP-D3(BJ)": 5.55}, {"member": "Ti(OMe)2 (X = OMe, methoxo)", "ωB97M-V": 6.52, "PBE0-D3(BJ)": 6.55, "r²SCAN-D4": 6.54, "B2GP-PLYP-D3(BJ)": 6.5, "CCSD(T)": 6.58}, {"member": "Ti(OEt)2 (X = OEt, ethoxo)", "ωB97M-V": 6.44, "PBE0-D3(BJ)": 6.46, "r²SCAN-D4": 6.45, "B2GP-PLYP-D3(BJ)": 6.41, "CCSD(T)": 6.49}, {"member": "Ti(OiPr)2 (X = OiPr, isopropoxo)", "ωB97M-V": 6.37, "PBE0-D3(BJ)": 6.38, "r²SCAN-D4": 6.38, "B2GP-PLYP-D3(BJ)": 6.33}, {"member": "Ti(OtBu)2 (X = OtBu, tert-butoxo)", "ωB97M-V": 6.32, "PBE0-D3(BJ)": 6.32, "r²SCAN-D4": 6.32, "B2GP-PLYP-D3(BJ)": 6.27}, {"member": "Ti(SH)2 (X = SH, sulfanyl)", "ωB97M-V": 7.76, "PBE0-D3(BJ)": 7.68, "r²SCAN-D4": 7.58, "B2GP-PLYP-D3(BJ)": 7.65, "CCSD(T)": 7.72}], "agreement": {"margin": 0.05, "all methods": {"on_each_member's_sign": {"agree": 15, "disagree": 0}, "on_each_pair's_order": {"agree": 99, "disagree": 2, "too_close_to_tell": 4}}, "PBE0-D3(BJ) against ωB97M-V": {"on_each_member's_sign": {"agree": 15, "disagree": 0}, "on_each_pair's_order": {"agree": 101, "disagree": 1, "too_close_to_tell": 3}, "mean_difference": -0.018, "mean_absolute_difference_as_percent_of_the_mean_size": 0.8, "mean_absolute_difference_in_changes_between_members_as_percent_of_their_mean_size": 7.4}, "r²SCAN-D4 against ωB97M-V": {"on_each_member's_sign": {"agree": 15, "disagree": 0}, "on_each_pair's_order": {"agree": 101, "disagree": 2, "too_close_to_tell": 2}, "mean_difference": -0.04, "mean_absolute_difference_as_percent_of_the_mean_size": 1.2, "mean_absolute_difference_in_changes_between_members_as_percent_of_their_mean_size": 11.3}, "B2GP-PLYP-D3(BJ) against ωB97M-V": {"on_each_member's_sign": {"agree": 15, "disagree": 0}, "on_each_pair's_order": {"agree": 99, "disagree": 2, "too_close_to_tell": 4}, "mean_difference": -0.0607, "mean_absolute_difference_as_percent_of_the_mean_size": 1.2, "mean_absolute_difference_in_changes_between_members_as_percent_of_their_mean_size": 9.3}, "CCSD(T) against ωB97M-V": {"on_each_member's_sign": {"agree": 10, "disagree": 0}, "on_each_pair's_order": {"agree": 42, "disagree": 0, "too_close_to_tell": 3}, "mean_difference": -0.006, "mean_absolute_difference_as_percent_of_the_mean_size": 0.9, "mean_absolute_difference_in_changes_between_members_as_percent_of_their_mean_size": 8.3}}}, {"quantity": "the adiabatic ionisation energy, in eV", "methods_and_checks": ["Single points in PySCF, in a triple-zeta basis with diffuse functions (quadruple zeta for CCSD(T)), on ωB97X-D3(BJ) structures, with a shared spin–orbit shift and, unless the value is vertical, zero-point energy. A member may never have been made. Each ion has the lowest form that any start reached. Other isomers weren't searched for, and may lie lower. The check that follows covers only the members that are marked as within it. On 23 measured adiabatic ionisation energies of transition metals' compounds (small oxides, carbonyls, Cp compounds and three monofluorides), ωB97M-V is off by a mean of 0.22 eV (2.9%), which passes the limit of 5% that was set beforehand, as do its trends."], "members": [{"member": "TiCp2 (X = Cp)", "ωB97M-V": 5.84, "PBE0-D3(BJ)": 5.75, "r²SCAN-D4": 5.73, "B2GP-PLYP-D3(BJ)": 5.68}, {"member": "TiH2 (X = H)", "note": "TiH2⁺ has 1 new H–H contact at a bonding distance (0.77 Å). So this value isn't comparable with an intact ion's.", "ωB97M-V": 6.9, "PBE0-D3(BJ)": 6.86, "r²SCAN-D4": 6.9, "B2GP-PLYP-D3(BJ)": 6.82, "CCSD(T)": 7.11}, {"member": "TiMe2 (X = Me)", "ωB97M-V": 6.66, "PBE0-D3(BJ)": 6.68, "r²SCAN-D4": 6.7, "B2GP-PLYP-D3(BJ)": 6.7, "CCSD(T)": 6.72}, {"member": "TiF2 (X = F)", "ωB97M-V": 7.85, "PBE0-D3(BJ)": 7.89, "r²SCAN-D4": 7.87, "B2GP-PLYP-D3(BJ)": 7.89, "CCSD(T)": 7.88}, {"member": "TiBr2 (X = Br)", "ωB97M-V": 8.11, "PBE0-D3(BJ)": 7.97, "r²SCAN-D4": 7.81, "B2GP-PLYP-D3(BJ)": 7.97, "CCSD(T)": 8.0}, {"member": "TiI2 (X = I)", "ωB97M-V": 8.05, "PBE0-D3(BJ)": 7.82, "r²SCAN-D4": 7.63, "B2GP-PLYP-D3(BJ)": 7.74, "CCSD(T)": 7.79}, {"member": "Ti(NH2)2 (X = NH2, amido)", "ωB97M-V": 6.32, "PBE0-D3(BJ)": 6.34, "r²SCAN-D4": 6.36, "B2GP-PLYP-D3(BJ)": 6.34, "CCSD(T)": 6.39}, {"member": "Ti(NMe2)2 (X = NMe2, dimethylamido)", "ωB97M-V": 5.7, "PBE0-D3(BJ)": 5.73, "r²SCAN-D4": 5.77, "B2GP-PLYP-D3(BJ)": 5.66, "CCSD(T)": 5.75}, {"member": "Ti(NEtMe)2 (X = NEtMe, ethylmethylamido)", "note": "Ti(NEtMe)2⁺ has 2 new Ti–C contacts at a bonding distance (2.55 Å). So this value isn't comparable with an intact ion's.", "ωB97M-V": 5.22, "PBE0-D3(BJ)": 5.24, "r²SCAN-D4": 5.26, "B2GP-PLYP-D3(BJ)": 5.17}, {"member": "Ti(NEt2)2 (X = NEt2, diethylamido)", "note": "Ti(NEt2)2⁺ has 2 new Ti–C contacts at a bonding distance (2.51, 2.54 Å). So this value isn't comparable with an intact ion's.", "ωB97M-V": 5.14, "PBE0-D3(BJ)": 5.16, "r²SCAN-D4": 5.17, "B2GP-PLYP-D3(BJ)": 5.08}, {"member": "Ti(OMe)2 (X = OMe, methoxo)", "ωB97M-V": 6.35, "PBE0-D3(BJ)": 6.38, "r²SCAN-D4": 6.33, "B2GP-PLYP-D3(BJ)": 6.34, "CCSD(T)": 6.37}, {"member": "Ti(OEt)2 (X = OEt, ethoxo)", "ωB97M-V": 6.23, "PBE0-D3(BJ)": 6.23, "r²SCAN-D4": 6.16, "B2GP-PLYP-D3(BJ)": 6.21, "CCSD(T)": 6.24}, {"member": "Ti(OiPr)2 (X = OiPr, isopropoxo)", "ωB97M-V": 6.15, "PBE0-D3(BJ)": 6.14, "r²SCAN-D4": 6.06, "B2GP-PLYP-D3(BJ)": 6.12}, {"member": "Ti(OtBu)2 (X = OtBu, tert-butoxo)", "ωB97M-V": 6.08, "PBE0-D3(BJ)": 6.06, "r²SCAN-D4": 5.96, "B2GP-PLYP-D3(BJ)": 6.05}, {"member": "Ti(SH)2 (X = SH, sulfanyl)", "ωB97M-V": 7.56, "PBE0-D3(BJ)": 7.47, "r²SCAN-D4": 7.37, "B2GP-PLYP-D3(BJ)": 7.43, "CCSD(T)": 7.48}], "agreement": {"margin": 0.05, "all methods": {"on_each_member's_sign": {"agree": 15, "disagree": 0}, "on_each_pair's_order": {"agree": 101, "disagree": 2, "too_close_to_tell": 2}}, "PBE0-D3(BJ) against ωB97M-V": {"on_each_member's_sign": {"agree": 15, "disagree": 0}, "on_each_pair's_order": {"agree": 102, "disagree": 1, "too_close_to_tell": 2}, "mean_difference": -0.0293, "mean_absolute_difference_as_percent_of_the_mean_size": 0.8, "mean_absolute_difference_in_changes_between_members_as_percent_of_their_mean_size": 7.2}, "r²SCAN-D4 against ωB97M-V": {"on_each_member's_sign": {"agree": 15, "disagree": 0}, "on_each_pair's_order": {"agree": 101, "disagree": 2, "too_close_to_tell": 2}, "mean_difference": -0.072, "mean_absolute_difference_as_percent_of_the_mean_size": 1.6, "mean_absolute_difference_in_changes_between_members_as_percent_of_their_mean_size": 13.5}, "B2GP-PLYP-D3(BJ) against ωB97M-V": {"on_each_member's_sign": {"agree": 15, "disagree": 0}, "on_each_pair's_order": {"agree": 102, "disagree": 1, "too_close_to_tell": 2}, "mean_difference": -0.064, "mean_absolute_difference_as_percent_of_the_mean_size": 1.2, "mean_absolute_difference_in_changes_between_members_as_percent_of_their_mean_size": 8.8}, "CCSD(T) against ωB97M-V": {"on_each_member's_sign": {"agree": 10, "disagree": 0}, "on_each_pair's_order": {"agree": 43, "disagree": 1, "too_close_to_tell": 1}, "mean_difference": 0.0, "mean_absolute_difference_as_percent_of_the_mean_size": 1.3, "mean_absolute_difference_in_changes_between_members_as_percent_of_their_mean_size": 13.8}}}, {"quantity": "the adiabatic electron affinity, in eV", "methods_and_checks": ["Single points in PySCF, in a triple-zeta basis with diffuse functions (quadruple zeta for CCSD(T)), on ωB97X-D3(BJ) structures, with a shared spin–orbit shift and, unless the value is vertical, zero-point energy. A member may never have been made. Each ion has the lowest form that any start reached. Other isomers weren't searched for, and may lie lower. The check that follows covers only the members that are marked as within it. On 36 measured adiabatic electron affinities of transition metals' compounds (mostly oxides and carbonyls, with only two halides), ωB97M-V is off by a mean of 0.20 eV (9.8%), which passes the limit of 12% that was set beforehand, as do its trends."], "members": [{"member": "TiCp2 (X = Cp)", "note": "The lowest form found of TiCp2⁻ doesn't hold its electron in ωB97M-V."}, {"member": "TiH2 (X = H)", "note": "It's within the check. The doublet of TiH2⁻ lies too close to its quartet to be sure of its spin.", "ωB97M-V": 0.54, "PBE0-D3(BJ)": 0.66, "r²SCAN-D4": 0.68, "B2GP-PLYP-D3(BJ)": 0.51, "CCSD(T)": 0.59}, {"member": "TiMe2 (X = Me)", "note": "In ωB97M-V, TiMe2⁻ is a mixture of spins (⟨S²⟩ is 1.05, against 0.75 for a pure doublet), and no energy is corrected for that.", "ωB97M-V": 0.52, "PBE0-D3(BJ)": 0.46, "r²SCAN-D4": 0.45, "B2GP-PLYP-D3(BJ)": 0.41, "CCSD(T)": 0.64}, {"member": "TiF2 (X = F)", "ωB97M-V": 1.07, "PBE0-D3(BJ)": 0.84, "r²SCAN-D4": 0.83, "B2GP-PLYP-D3(BJ)": 0.99, "CCSD(T)": 1.1}, {"member": "TiBr2 (X = Br)", "note": "The methods disagree on the spin of TiBr2⁻: in CCSD(T) the doublet, at the neutral's structure, is 0.09 eV below the relaxed quartet that is given, in electronic energy. The methods disagree on the spin of TiBr2⁻: the doublet is lower in ωB97M-V, by up to 0.08 eV. The relaxed TiBr2⁻ is taken as the quartet in every method.", "ωB97M-V": 1.41, "PBE0-D3(BJ)": 1.49, "r²SCAN-D4": 1.53, "B2GP-PLYP-D3(BJ)": 1.35, "CCSD(T)": 1.31}, {"member": "TiI2 (X = I)", "note": "The doublet of TiI2⁻ lies too close to its quartet to be sure of its spin.", "ωB97M-V": 1.67, "PBE0-D3(BJ)": 1.71, "r²SCAN-D4": 1.77, "B2GP-PLYP-D3(BJ)": 1.57, "CCSD(T)": 1.53}, {"member": "Ti(NH2)2 (X = NH2, amido)", "note": "In the reference determinant of CCSD(T), Ti(NH2)2⁻ is a mixture of spins (⟨S²⟩ is 1.18, against 0.75 for a pure doublet), which makes CCSD(T) and B2GP-PLYP-D3(BJ) less sure.", "ωB97M-V": 0.42, "PBE0-D3(BJ)": 0.32, "r²SCAN-D4": 0.27, "B2GP-PLYP-D3(BJ)": 0.3, "CCSD(T)": 0.53}, {"member": "Ti(NMe2)2 (X = NMe2, dimethylamido)", "note": "In the reference determinant of CCSD(T), Ti(NMe2)2⁻ is a mixture of spins (⟨S²⟩ is 1.24, against 0.75 for a pure doublet), which makes CCSD(T) and B2GP-PLYP-D3(BJ) less sure.", "ωB97M-V": 0.4, "PBE0-D3(BJ)": 0.25, "r²SCAN-D4": 0.19, "B2GP-PLYP-D3(BJ)": 0.18, "CCSD(T)": 0.44}, {"member": "Ti(NEtMe)2 (X = NEtMe, ethylmethylamido)", "note": "In ωB97M-V, Ti(NEtMe)2⁻ is a mixture of spins (⟨S²⟩ is 0.90, against 0.75 for a pure doublet), and no energy is corrected for that.", "ωB97M-V": 0.37, "PBE0-D3(BJ)": 0.21, "r²SCAN-D4": 0.17, "B2GP-PLYP-D3(BJ)": 0.14}, {"member": "Ti(NEt2)2 (X = NEt2, diethylamido)", "note": "In the reference determinant of B2GP-PLYP-D3(BJ), Ti(NEt2)2⁻ is a mixture of spins (⟨S²⟩ is 1.47, against 0.75 for a pure doublet), which makes B2GP-PLYP-D3(BJ) less sure.", "ωB97M-V": 0.34, "PBE0-D3(BJ)": 0.18, "r²SCAN-D4": 0.16, "B2GP-PLYP-D3(BJ)": 0.09}, {"member": "Ti(OMe)2 (X = OMe, methoxo)", "note": "In the reference determinant of B2GP-PLYP-D3(BJ), Ti(OMe)2⁻ is a mixture of spins (⟨S²⟩ is 1.08, against 0.75 for a pure doublet), which makes B2GP-PLYP-D3(BJ) less sure.", "ωB97M-V": 0.58, "PBE0-D3(BJ)": 0.39, "r²SCAN-D4": 0.34, "B2GP-PLYP-D3(BJ)": 0.39, "CCSD(T)": 0.57}, {"member": "Ti(OEt)2 (X = OEt, ethoxo)", "note": "In the reference determinant of B2GP-PLYP-D3(BJ), Ti(OEt)2⁻ is a mixture of spins (⟨S²⟩ is 1.05, against 0.75 for a pure doublet), which makes B2GP-PLYP-D3(BJ) less sure.", "ωB97M-V": 0.61, "PBE0-D3(BJ)": 0.39, "r²SCAN-D4": 0.35, "B2GP-PLYP-D3(BJ)": 0.41, "CCSD(T)": 0.59}, {"member": "Ti(OiPr)2 (X = OiPr, isopropoxo)", "note": "In the reference determinant of B2GP-PLYP-D3(BJ), Ti(OiPr)2⁻ is a mixture of spins (⟨S²⟩ is 1.04, against 0.75 for a pure doublet), which makes B2GP-PLYP-D3(BJ) less sure.", "ωB97M-V": 0.64, "PBE0-D3(BJ)": 0.41, "r²SCAN-D4": 0.35, "B2GP-PLYP-D3(BJ)": 0.43}, {"member": "Ti(OtBu)2 (X = OtBu, tert-butoxo)", "note": "In the reference determinant of B2GP-PLYP-D3(BJ), Ti(OtBu)2⁻ is a mixture of spins (⟨S²⟩ is 1.03, against 0.75 for a pure doublet), which makes B2GP-PLYP-D3(BJ) less sure.", "ωB97M-V": 0.69, "PBE0-D3(BJ)": 0.44, "r²SCAN-D4": 0.41, "B2GP-PLYP-D3(BJ)": 0.47}, {"member": "Ti(SH)2 (X = SH, sulfanyl)", "note": "The methods disagree on the spin of Ti(SH)2⁻: the quartet is lower in PBE0-D3(BJ) and r²SCAN-D4, by up to 0.05 eV. The relaxed Ti(SH)2⁻ is taken as the doublet in every method. In the reference determinant of B2GP-PLYP-D3(BJ), Ti(SH)2⁻ is a mixture of spins (⟨S²⟩ is 1.07, against 0.75 for a pure doublet), which makes B2GP-PLYP-D3(BJ) less sure.", "ωB97M-V": 1.38, "PBE0-D3(BJ)": 1.15, "r²SCAN-D4": 1.16, "B2GP-PLYP-D3(BJ)": 1.18, "CCSD(T)": 1.42}], "agreement": {"margin": 0.05, "all methods": {"on_each_member's_sign": {"agree": 14, "disagree": 0}, "on_each_pair's_order": {"agree": 69, "disagree": 7, "too_close_to_tell": 15}}, "PBE0-D3(BJ) against ωB97M-V": {"on_each_member's_sign": {"agree": 14, "disagree": 0}, "on_each_pair's_order": {"agree": 71, "disagree": 5, "too_close_to_tell": 15}, "mean_difference": -0.124, "mean_absolute_difference_as_percent_of_the_mean_size": 20.9, "mean_absolute_difference_in_changes_between_members_as_percent_of_their_mean_size": 29.0}, "r²SCAN-D4 against ωB97M-V": {"on_each_member's_sign": {"agree": 14, "disagree": 0}, "on_each_pair's_order": {"agree": 72, "disagree": 6, "too_close_to_tell": 13}, "mean_difference": -0.141, "mean_absolute_difference_as_percent_of_the_mean_size": 25.4, "mean_absolute_difference_in_changes_between_members_as_percent_of_their_mean_size": 34.7}, "B2GP-PLYP-D3(BJ) against ωB97M-V": {"on_each_member's_sign": {"agree": 14, "disagree": 0}, "on_each_pair's_order": {"agree": 74, "disagree": 2, "too_close_to_tell": 15}, "mean_difference": -0.159, "mean_absolute_difference_as_percent_of_the_mean_size": 20.9, "mean_absolute_difference_in_changes_between_members_as_percent_of_their_mean_size": 17.5}, "CCSD(T) against ωB97M-V": {"on_each_member's_sign": {"agree": 10, "disagree": 0}, "on_each_pair's_order": {"agree": 36, "disagree": 1, "too_close_to_tell": 8}, "mean_difference": 0.012, "mean_absolute_difference_as_percent_of_the_mean_size": 7.7, "mean_absolute_difference_in_changes_between_members_as_percent_of_their_mean_size": 17.8}}}, {"quantity": "the peak of the total cross section for ionisation by electrons, in Å²", "methods_and_checks": ["The binary-encounter-Bethe (BEB) model, on PySCF's Hartree–Fock orbitals with its threshold moved to DFT's ionisation energy, or on G₀W₀'s levels from ωB97X-D3(BJ). Both have core potentials beyond Ne. On 1 measured peak cross section of a transition metal's compound, BEB on Hartree–Fock's levels is off by 0.30 Å² (2.0%), but that is too few to judge."], "members": [{"member": "TiCp2 (X = Cp)", "BEB on Hartree–Fock's levels": 25.7, "BEB on G₀W₀'s levels": 29.2}, {"member": "TiH2 (X = H)", "BEB on Hartree–Fock's levels": 5.47, "BEB on G₀W₀'s levels": 5.83}, {"member": "TiMe2 (X = Me)", "BEB on Hartree–Fock's levels": 10.8, "BEB on G₀W₀'s levels": 12.1}, {"member": "TiF2 (X = F)", "BEB on Hartree–Fock's levels": 5.23, "BEB on G₀W₀'s levels": 6.34}, {"member": "TiBr2 (X = Br)", "BEB on Hartree–Fock's levels": 11.6, "BEB on G₀W₀'s levels": 12.7}, {"member": "TiI2 (X = I)", "BEB on Hartree–Fock's levels": 14.2, "BEB on G₀W₀'s levels": 15.2}, {"member": "Ti(NH2)2 (X = NH2, amido)", "BEB on Hartree–Fock's levels": 9.46, "BEB on G₀W₀'s levels": 10.9}, {"member": "Ti(NMe2)2 (X = NMe2, dimethylamido)", "BEB on Hartree–Fock's levels": 19.9, "BEB on G₀W₀'s levels": 23.0}, {"member": "Ti(NEtMe)2 (X = NEtMe, ethylmethylamido)", "BEB on Hartree–Fock's levels": 25.0, "BEB on G₀W₀'s levels": 28.9}, {"member": "Ti(NEt2)2 (X = NEt2, diethylamido)", "BEB on Hartree–Fock's levels": 30.1, "BEB on G₀W₀'s levels": 34.8}, {"member": "Ti(OMe)2 (X = OMe, methoxo)", "BEB on Hartree–Fock's levels": 12.5, "BEB on G₀W₀'s levels": 14.5}, {"member": "Ti(OEt)2 (X = OEt, ethoxo)", "BEB on Hartree–Fock's levels": 17.5, "BEB on G₀W₀'s levels": 20.2}, {"member": "Ti(OiPr)2 (X = OiPr, isopropoxo)", "BEB on Hartree–Fock's levels": 22.4, "BEB on G₀W₀'s levels": 25.9}, {"member": "Ti(OtBu)2 (X = OtBu, tert-butoxo)", "BEB on Hartree–Fock's levels": 27.4, "BEB on G₀W₀'s levels": 31.7}, {"member": "Ti(SH)2 (X = SH, sulfanyl)", "BEB on Hartree–Fock's levels": 12.2, "BEB on G₀W₀'s levels": 13.3}], "agreement": {"BEB on G₀W₀'s levels against BEB on Hartree–Fock's levels": {"on_each_member's_sign": {"agree": 15, "disagree": 0}, "on_each_pair's_order": {"agree": 104, "disagree": 1}, "mean_difference": 2.34, "mean_absolute_difference_as_percent_of_the_mean_size": 14.1, "mean_absolute_difference_in_changes_between_members_as_percent_of_their_mean_size": 17.3}}}, {"quantity": "the mean static electronic polarisability, in Å³", "methods_and_checks": ["ωB97M-V without its VV10 term, in PySCF, with all electrons in x2c-TZVPPall and diffuse functions. The polarisability is the electronic part alone, from the dipole in small static fields. The check that follows covers only the members that are marked as within it. On 16 measured polarisabilities (of hydrides, halides, three metallocenes and OsO4), ωB97M-V is off by a mean of 0.31 Å³ (3.6%), which passes the limit of 6% that was set beforehand, as do its trends."], "members": [{"member": "TiCp2 (X = Cp)", "ωB97M-V": 19.5}, {"member": "TiH2 (X = H)", "ωB97M-V": 8.72}, {"member": "TiMe2 (X = Me)", "ωB97M-V": 12.8}, {"member": "TiF2 (X = F)", "ωB97M-V": 7.92}, {"member": "TiBr2 (X = Br)", "ωB97M-V": 12.0}, {"member": "TiI2 (X = I)", "ωB97M-V": 16.1}, {"member": "Ti(NH2)2 (X = NH2, amido)", "ωB97M-V": 12.3}, {"member": "Ti(NMe2)2 (X = NMe2, dimethylamido)", "ωB97M-V": 20.0}, {"member": "Ti(NEtMe)2 (X = NEtMe, ethylmethylamido)", "ωB97M-V": 23.1}, {"member": "Ti(NEt2)2 (X = NEt2, diethylamido)", "ωB97M-V": 26.2}, {"member": "Ti(OMe)2 (X = OMe, methoxo)", "ωB97M-V": 13.1}, {"member": "Ti(OEt)2 (X = OEt, ethoxo)", "ωB97M-V": 16.8}, {"member": "Ti(OiPr)2 (X = OiPr, isopropoxo)", "ωB97M-V": 20.4}, {"member": "Ti(OtBu)2 (X = OtBu, tert-butoxo)", "ωB97M-V": 23.8}, {"member": "Ti(SH)2 (X = SH, sulfanyl)", "ωB97M-V": 13.8}]}]}